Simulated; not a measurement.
{"material": "amorphous SiO₂/largely crystalline HfO₂ with an oxide layer of 75% In and 25% La", "family": "dipole layers between amorphous silica and largely crystalline hafnia", "design": {"dopant": "La", "codopant": "In", "share": 75}, "added_cations_1e14_per_cm2": {"In": 5.44, "La": 1.81}, "method": "Learned potentials made this structure. NEP89 quenched the two films, and PET-MAD relaxed them, and then, with every mass set to 25 u, melted the middle of the stack at 5000 K, held it at 3200 K for 4.5 ps, cooled it to 1400 K in 9 ps and then to 100 K, and relaxed it. r²SCAN at 500 eV (PAW, Γ point, dipole correction) then relaxed it for up to 12 steps, towards 0.12 eV/Å. Atoms tagged 0 stayed where the potentials put them, and those tagged 2 moved as one body. The undoped stacks' and crystalline oxides' values were calculated beforehand in the DFT code, with the same PAW files. A threshold shift is the vacuum step of a blank, which is the same stack with a layer of HfO₂, less this stack's.", "check_against_measurements": "This method missed its check: for six elements, differences between mean shifts were 0.32 V off, where 0.25 was allowed and predicting no change gives 0.44. That supports a large change's direction, and not its size. The other quantities are unchecked. No measured shift was compared for In.", "limits": "There is no silicon channel, gate metal or fixed charge, and the layer was put at the interface by hand. The potentials have no explicit long-range electrostatics. PET-MAD's energies favour large dipoles more than r²SCAN's do, so it probably exaggerates differences between layers. The slab's free faces can set its gap. The melt's height is fixed by an assumed volume for each oxide, which the added thickness mostly repeats.", "note": "This is one small glass. Its step scatters from glass to glass by 0.6 to 1.2 V, depending on the layer, so only the mean of many is a prediction. A state's shares are as the DFT code divides it among the atoms, and another division would give other shares.", "zero_of_the_shifts": "The blank only adds HfO₂ to HfO₂, which should shift nothing, yet its vacuum step lies 0.26 ± 0.05 V from that of the stack with no layer, for an unknown cause. So the zero of these shifts is unsure by about that much, and those from the blank were mostly more negative than the measured ones. This layer's mean shift is negative from the blank and positive from the stack with no layer, so the calculation doesn't show which way it moves a threshold.", "threshold_shift_of_all_cells_V": {"mean": -0.252, "standard_error": 0.069, "cells": 127, "mean_from_the_stack_with_no_layer": 0.016}, "r2SCAN": {"vacuum_step_hafnia_less_silica_eV": 0.203, "slab_gap_eV": 3.367, "highest_filled_state_shares": {"Si": 0.0, "O": 0.95, "Hf": 0.05, "La": 0.0, "In": 0.0}, "lowest_empty_state_shares": {"Si": 0.04, "O": 0.58, "Hf": 0.05, "La": 0.03, "In": 0.29}, "threshold_shift_V": -0.599, "largest_force_left_eV_per_angstrom": 0.171, "dopants": {"In": {"effective_coordination_number": 5.18, "oxygen_bond_angstrom": 2.165, "share_of_its_oxygens_on_Si": 0.5, "share_of_its_oxygens_on_Hf": 0.5}, "La": {"effective_coordination_number": 4.7, "oxygen_bond_angstrom": 2.424, "share_of_its_oxygens_on_Si": 0.4, "share_of_its_oxygens_on_Hf": 0.6}}, "Si_O_Si_bridges": 42, "oxygens_on_one_Si": 12, "O_O_bonds": 0}, "structure_from_the_learned_potentials": {"cell_angstrom": [10.5, 10.5, 30.0], "elements": "Si O O Si Si Si Si O O Si Si O Si O O O O O O Si O O Si O O O O Si O Si O Si O O O O O O Si O O O Si O Si O Si Si O Si O Si Si O O Si O O O O O O O Si O Si O O O O O O O O O O Hf O O O O O O Hf Hf O Hf Hf Hf Hf O Hf O O Hf Hf Hf O O O O O O Hf Hf O O O O O O O Hf O O Hf O O O O O Hf O Hf O O O O O O O Hf O Hf O Hf Hf O O O Hf O Hf Hf O O O La O O In In O O In O O In O La O In In O", "tags": "11100111110010101000110110011010100010101011100001110010100110110111010111121121121111111211121121112122112111212211122121112212122112112111221111111111111111111111", "positions_angstrom": [[0.058, 1.787, 12.793], [4.514, 4.505, 10.514], [4.576, 7.025, 10.999], [3.596, 3.694, 6.558], [5.059, 10.08, 8.378], [7.199, 5.694, 13.877], [1.546, 5.288, 12.919], [5.832, 8.91, 11.78], [9.735, 0.551, 12.19], [0.379, 8.239, 13.374], [6.963, 6.134, 8.145], [6.933, 4.547, 8.436], [9.796, 9.792, 11.147], [4.485, 0.013, 5.167], [5.916, 4.741, 14.247], [4.47, 0.942, 7.681], [1.61, 1.765, 12.32], [0.477, 1.61, 7.825], [4.698, 9.013, 7.23], [1.615, 8.083, 7.016], [3.912, 2.238, 13.408], [10.312, 5.866, 9.281], [4.222, 6.594, 6.51], [0.841, 4.796, 11.549], [8.144, 3.707, 10.52], [10.227, 4.294, 7.167], [6.672, 10.283, 8.544], [4.689, 9.48, 12.895], [3.633, 10.469, 12.15], [5.058, 1.201, 6.164], [7.058, 2.469, 12.552], [3.952, 9.093, 5.766], [10.113, 10.393, 9.674], [4.401, 7.62, 5.23], [2.312, 8.982, 5.807], [0.42, 6.954, 6.944], [3.175, 5.512, 12.512], [8.428, 6.353, 7.442], [4.361, 3.167, 9.62], [5.656, 6.439, 7.253], [0.441, 8.811, 11.83], [4.059, 3.789, 8.105], [3.218, 1.559, 12.09], [3.481, 2.144, 10.56], [7.226, 3.241, 9.316], [4.502, 2.638, 5.714], [7.608, 0.792, 7.645], [0.862, 3.185, 7.642], [8.03, 2.126, 8.517], [5.599, 8.087, 10.358], [1.019, 9.177, 14.507], [1.049, 5.094, 9.971], [9.959, 5.845, 7.683], [2.048, 3.235, 6.541], [8.353, 9.126, 11.25], [10.395, 0.1, 8.078], [6.66, 7.217, 9.441], [1.39, 3.783, 9.068], [3.802, 5.15, 5.909], [4.655, 9.242, 9.674], [4.018, 8.314, 13.798], [8.996, 0.065, 7.216], [7.057, 9.995, 18.683], [3.652, 5.764, 10.934], [0.916, 9.347, 7.817], [8.182, 3.514, 12.122], [5.826, 2.506, 9.637], [5.76, 10.289, 13.839], [6.688, 1.162, 6.329], [2.382, 6.024, 9.994], [2.917, 7.122, 7.425], [9.313, 7.904, 13.747], [3.667, 10.215, 20.738], [1.557, 3.633, 20.193], [8.59, 1.33, 17.549], [6.794, 0.325, 24.833], [7.992, 4.233, 20.032], [8.11, 9.772, 15.165], [8.724, 6.102, 23.193], [4.756, 0.628, 18.596], [3.948, 2.381, 20.72], [9.988, 4.061, 22.451], [10.134, 4.262, 16.535], [10.264, 0.642, 18.611], [1.324, 9.085, 16.594], [1.145, 8.068, 20.566], [9.045, 0.952, 15.644], [5.339, 6.696, 20.258], [0.264, 2.4, 21.54], [5.322, 5.902, 23.702], [9.118, 7.605, 20.979], [5.58, 2.448, 21.937], [6.926, 5.739, 19.508], [3.634, 9.493, 23.661], [5.676, 9.972, 20.09], [10.406, 6.058, 21.81], [7.66, 7.68, 22.486], [3.589, 2.744, 17.631], [8.505, 3.88, 18.25], [3.592, 5.643, 15.9], [6.706, 4.903, 24.676], [9.938, 9.114, 17.841], [0.426, 7.602, 22.957], [5.554, 9.944, 23.642], [2.695, 8.593, 19.533], [3.783, 7.522, 21.384], [7.468, 2.768, 22.743], [6.3, 6.097, 21.981], [6.6, 2.68, 20.078], [4.081, 5.171, 19.683], [2.046, 2.565, 22.577], [9.842, 5.22, 19.985], [2.798, 0.636, 22.405], [6.12, 7.972, 23.813], [3.002, 10.344, 16.046], [8.415, 8.51, 19.081], [0.356, 7.275, 16.222], [6.439, 0.357, 22.025], [4.68, 4.188, 22.679], [6.722, 8.346, 20.758], [3.567, 6.633, 24.204], [2.928, 4.168, 21.49], [1.92, 4.887, 17.811], [2.878, 1.466, 19.17], [8.602, 9.359, 23.104], [9.946, 0.893, 22.548], [1.516, 4.33, 14.197], [8.959, 2.489, 24.782], [9.423, 10.084, 20.13], [1.895, 5.728, 22.17], [4.514, 1.379, 23.229], [0.231, 3.947, 18.538], [7.933, 2.631, 15.205], [8.236, 1.017, 23.663], [1.861, 10.21, 18.553], [10.288, 9.319, 21.815], [8.36, 4.144, 23.878], [9.683, 2.448, 19.848], [1.431, 0.96, 20.654], [6.053, 4.02, 17.208], [2.517, 7.76, 22.96], [1.513, 9.692, 22.709], [3.995, 4.632, 17.671], [8.019, 4.207, 16.369], [5.711, 1.287, 16.094], [1.12, 6.764, 13.389], [1.154, 2.157, 18.09], [5.077, 9.665, 16.501], [8.02, 5.049, 12.668], [4.812, 8.335, 19.091], [8.891, 7.811, 15.864], [4.466, 6.318, 14.152], [0.048, 1.666, 14.401], [6.545, 7.168, 13.719], [6.363, 1.99, 17.985], [7.738, 7.53, 17.503], [9.701, 3.094, 12.46], [5.903, 2.105, 14.17], [8.172, 5.807, 15.195], [2.126, 1.863, 15.605], [0.317, 0.457, 16.508], [7.581, 9.042, 13.146], [1.299, 5.533, 15.92], [2.597, 7.931, 17.658]]}, "structure_after_r2SCAN": {"cell_angstrom": [10.5, 10.5, 30.0], "elements": "Si O O Si Si Si Si O O Si Si O Si O O O O O O Si O O Si O O O O Si O Si O Si O O O O O O Si O O O Si O Si O Si Si O Si O Si Si O O Si O O O O O O O Si O Si O O O O O O O O O O Hf O O O O O O Hf Hf O Hf Hf Hf Hf O Hf O O Hf Hf Hf O O O O O O Hf Hf O O O O O O O Hf O O Hf O O O O O Hf O Hf O O O O O O O Hf O Hf O Hf Hf O O O Hf O Hf Hf O O O La O O In In O O In O O In O La O In In O", "tags": "11100111110010101000110110011010100010101011100001110010100110110111010111121121121111111211121121112122112111212211122121112212122112112111221111111111111111111111", "positions_angstrom": [[0.134, 1.698, 12.647], [4.598, 4.535, 10.474], [4.628, 7.053, 10.997], [3.596, 3.694, 6.558], [5.059, 10.08, 8.378], [7.345, 5.644, 13.826], [1.663, 5.348, 12.914], [5.94, 8.957, 11.721], [9.83, 0.359, 12.261], [0.464, 8.256, 13.352], [6.963, 6.134, 8.145], [6.933, 4.547, 8.436], [9.884, 9.687, 11.114], [4.485, 0.013, 5.167], [5.994, 4.727, 14.021], [4.47, 0.942, 7.681], [1.69, 1.664, 12.243], [0.477, 1.61, 7.825], [4.698, 9.013, 7.23], [1.615, 8.083, 7.016], [3.992, 2.332, 13.301], [10.344, 5.878, 9.274], [4.222, 6.594, 6.51], [0.887, 4.902, 11.57], [8.084, 3.88, 10.494], [10.227, 4.294, 7.167], [6.672, 10.283, 8.544], [4.833, 9.569, 12.843], [3.766, 10.515, 12.077], [5.058, 1.201, 6.164], [7.198, 2.395, 12.424], [3.952, 9.093, 5.766], [10.162, 10.402, 9.682], [4.401, 7.62, 5.23], [2.312, 8.982, 5.807], [0.42, 6.954, 6.944], [3.259, 5.557, 12.457], [8.428, 6.353, 7.442], [4.398, 3.185, 9.605], [5.656, 6.439, 7.253], [0.548, 8.702, 11.764], [4.059, 3.789, 8.105], [3.299, 1.581, 12.042], [3.489, 2.184, 10.508], [7.234, 3.254, 9.317], [4.502, 2.638, 5.714], [7.608, 0.792, 7.645], [0.862, 3.185, 7.642], [8.03, 2.126, 8.517], [5.642, 8.11, 10.339], [1.047, 9.284, 14.433], [1.081, 5.108, 9.968], [9.959, 5.845, 7.683], [2.048, 3.235, 6.541], [8.458, 8.994, 11.185], [10.395, 0.1, 8.078], [6.684, 7.231, 9.417], [1.39, 3.783, 9.068], [3.802, 5.15, 5.909], [4.653, 9.237, 9.666], [4.193, 8.412, 13.784], [8.996, 0.065, 7.216], [7.217, 10.491, 18.667], [3.717, 5.783, 10.883], [0.916, 9.347, 7.817], [8.316, 3.458, 12.034], [5.846, 2.496, 9.626], [5.904, 10.379, 13.76], [6.688, 1.162, 6.329], [2.44, 6.005, 9.942], [2.917, 7.122, 7.425], [9.42, 7.863, 13.726], [3.778, 10.534, 20.646], [1.758, 3.918, 20.086], [8.724, 1.85, 17.346], [6.946, 0.686, 24.742], [8.181, 4.535, 19.922], [8.257, 9.846, 15.047], [8.876, 6.462, 23.102], [4.816, 0.913, 18.506], [4.102, 2.688, 20.647], [10.14, 4.422, 22.361], [10.445, 4.33, 16.355], [10.376, 1.025, 18.499], [1.378, 9.381, 16.504], [1.284, 8.406, 20.457], [9.117, 1.072, 15.492], [5.495, 7.037, 20.15], [0.412, 2.762, 21.458], [5.474, 6.262, 23.612], [9.26, 7.973, 20.887], [5.736, 2.808, 21.843], [7.063, 6.029, 19.468], [3.786, 9.853, 23.57], [5.776, 10.317, 20.014], [10.554, 6.417, 21.736], [7.812, 8.04, 22.396], [3.728, 3.044, 17.53], [8.81, 4.473, 18.151], [3.805, 5.837, 15.807], [6.858, 5.263, 24.586], [9.999, 9.492, 17.728], [0.578, 7.963, 22.866], [5.706, 10.304, 23.552], [2.829, 8.942, 19.439], [3.914, 7.87, 21.258], [7.62, 3.128, 22.653], [6.418, 6.5, 21.892], [6.78, 3.011, 19.979], [4.262, 5.474, 19.592], [2.198, 2.925, 22.487], [10.07, 5.56, 19.943], [2.95, 0.997, 22.315], [6.272, 8.332, 23.722], [2.988, 10.639, 15.86], [8.518, 8.914, 19.029], [0.441, 7.475, 16.304], [6.591, 0.718, 21.935], [4.832, 4.549, 22.589], [6.866, 8.716, 20.647], [3.72, 6.993, 24.114], [3.088, 4.53, 21.409], [2.143, 5.237, 17.752], [2.985, 1.813, 19.103], [8.755, 9.719, 23.014], [10.099, 1.254, 22.457], [1.693, 4.404, 14.194], [9.111, 2.849, 24.692], [9.6, 10.453, 20.032], [2.047, 6.088, 22.08], [4.666, 1.739, 23.139], [0.46, 4.334, 18.466], [8.05, 2.712, 14.957], [8.388, 1.378, 23.573], [1.943, 10.55, 18.473], [10.442, 9.689, 21.736], [8.512, 4.505, 23.787], [9.829, 2.814, 19.741], [1.566, 1.305, 20.588], [6.305, 4.151, 17.13], [2.67, 8.121, 22.87], [1.665, 10.052, 22.618], [4.265, 4.871, 17.588], [8.341, 4.165, 16.283], [5.837, 1.415, 15.986], [1.284, 6.816, 13.487], [1.29, 2.488, 18.004], [5.0, 9.847, 16.384], [8.352, 4.894, 12.824], [4.965, 8.678, 18.977], [8.962, 7.899, 15.855], [4.65, 6.405, 14.008], [0.053, 1.839, 14.241], [6.72, 7.111, 13.516], [6.493, 2.135, 17.882], [7.762, 7.956, 17.48], [9.834, 2.905, 11.988], [6.001, 2.254, 14.067], [8.138, 5.86, 15.26], [2.102, 2.247, 15.546], [0.403, 0.78, 16.409], [7.704, 9.051, 13.098], [1.519, 5.819, 15.844], [2.788, 8.342, 17.505]]}, "run_times": ["melt and quench of 2 cells with the learned potential PET-MAD, 64 runs (164 atoms): 2,007 to 5,425 s each on 4 vCPUs (AMD EPYC, Intel Xeon).", "r²SCAN relaxation, 127 runs (164 atoms): 134 to 1,088 s each on 16 vCPUs (AMD EPYC, Intel Xeon).", "HSE06 single point, 4 runs (164 atoms): 428 to 749 s each on 16 vCPUs (AMD EPYC)."]}